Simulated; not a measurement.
{"formula": "RbMgInF6", "space_group": "Imma", "property": "effective masses", "method": {"name": "r²SCAN without spin–orbit coupling or phonons, as the bare bands' conductivity masses, averaged over each edge's carriers at 300 K", "program": "The DFT code and BoltzTraP2 26.3.1", "known_error": "We have no test on bands as narrow as its holes', whose masses depend strongly on the functional, and whose real carriers often hop as small polarons, while in our tests the electrons' masses of 12 semiconductors were 8% off HSE06's."}, "notes": ["A carrier's mass is the harmonic mean over directions.", "The distance to the next band is the least at one k-point, among the states within 0.1 eV of the edge.", "Coordinates of k are in the reciprocal axes of the conventional cell.", "The remaining notes are on the crystal's structure and ground state.", "The gap of a halide in r²SCAN is typically 25 to 35% too narrow, by our tests."], "structure": {"cell": {"a": 7.344, "b": 7.698, "c": 10.596}, "sites": [["Rb", "4e", 0, 0.25, 0.5677], ["Mg", "4c", 0.25, 0.25, 0.25], ["In", "4a", 0, 0, 0], ["F", "4e", 0, 0.25, 0.2996], ["F", "4e", 0, 0.25, 0.9178], ["F", "16j", 0.2104, 0.0666, 0.119]], "relaxed_in": "r²SCAN", "starting_structure": "a calculated one from the Alexandria database"}, "values": {"electron_mass_mₑ": 0.65, "electron_masses_by_direction_mₑ": {"along b": 0.59, "along a": 0.67, "along c": 0.7}, "electron_density_of_states_mass_mₑ": 0.64, "effective_density_of_conduction_states_at_300_K_per_cm3": 1.3e+19, "conduction_bottom_at": "Γ", "distance_to_the_next_conduction_band_eV": 2.56, "hole_mass_mₑ": 6.7, "hole_masses_by_direction_mₑ": {"along a": 3.0, "along b": 13, "along c": 22}, "hole_density_of_states_mass_mₑ": 9.1, "effective_density_of_valence_states_at_300_K_per_cm3": 6.9e+20, "valence_top_at": "near k = (0.56, 0, 0)", "distance_to_the_next_valence_band_eV": 0.0}, "ground_state": {"method": "r²SCAN", "program": "dft", "energy_above_hull_meV_per_atom": 17, "magnetic_order": "none"}, "run_times": {"this_property": ["r²SCAN single point with band energies, 2 runs (18 atoms, 3×3×3 k-mesh): 10 s (bands at 1 k-point) and 20 s (bands at 38 k-points) on 4 vCPUs (Intel Xeon).", "r²SCAN single point with band energies, 4 runs (18 atoms, 3×3×3 k-mesh): from 8 s (bands at 217 k-points) to 17 s (bands at 320 k-points) on 16 vCPUs, summing to 49 s.", "BoltzTraP2, band interpolation and Boltzmann transport (18 atoms, 6 bands, 406 irreducible k-points): 4 s on 4 vCPUs (AMD EPYC).", "Together these used 15 vCPU-minutes."]}}